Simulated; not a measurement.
{"formula": "Ag(BF4)F", "space_group": "P4/n", "property": "a calculation that gave no result", "of": {"calculation": "a fit to the energies of spin orders", "settings": {"transition": "Néel"}}, "method": {"name": "a fit to the energies of spin orders, for the crystal as relaxed in r²SCAN", "program": "The DFT code for the ground state"}, "notes": ["The remaining notes are on the crystal's structure and ground state.", "r²SCAN can choose the wrong magnetic order, or give one to a crystal that really has none."], "caution": "The crystal's structure or ground state is in some doubt; see the notes after the results.", "structure": {"origin_choice": 2, "cell": {"a": 6.624, "c": 4.031}, "sites": [["Ag", "2c", 0.25, 0.25, 0.1817], ["B", "2a", 0.25, 0.75, 0], ["F", "2c", 0.25, 0.25, 0.6818], ["F", "8g", 0.0943, 0.6729, 0.801]], "relaxed_in": "r²SCAN", "starting_structure": "a measured one from the Crystallography Open Database"}, "ground_state": {"method": "r²SCAN", "program": "dft", "energy_above_hull_meV_per_atom": 0, "magnetic_order": "antiferromagnetic"}, "notes_on_the_results": {"notes": ["The calculation in r²SCAN gave no ordering temperature. The couplings were to be fitted to the energies of collinear orders. 14 runs were made, in cells of up to 28 atoms, of which 10 are left out, for moments that changed their sizes or directions. The k-meshes have 27 to 36 points. That leaves too few to fix the couplings, so there are no values. Spins that turn over or change size with their order don't follow a Heisenberg model.", "The remaining notes are on the crystal's structure and ground state.", "Without a U, the gap in r²SCAN of a compound with moments on an open d shell can be several times too narrow."]}, "run_times": {"this_calculation": ["r²SCAN single point, 6 runs (28 atoms, spin-polarised): from 8 s (24 k-points) to 30 s (30 k-points) on 16 vCPUs, summing to 2.2 min.", "r²SCAN single point, 17 runs (spin-polarised): from 12 s (14 atoms, 48 k-points) to 2.0 min (28 atoms, 3×3×3 k-mesh) on 4 vCPUs, summing to 8.6 min.", "Together these used 70 vCPU-minutes."]}}